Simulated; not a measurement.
{"formula": "ScTiAu4Al2", "space_group": "P4/mmm", "property": "optical response and colour of a metal", "method": {"name": "r²SCAN", "program": "dft", "known_error": "In our tests on 21 metals, its reflectance near 633 nm missed the measured one by 4 percentage points in the median, but by 19 to 28 in copper, TiN and AuAl₂, and in an earlier test by 38 in VN."}, "notes": ["The spectrum is that of independent particles, without local fields or spin–orbit coupling. The free electrons' damping isn't calculated, but taken as 0.1 eV. The transitions between bands are smeared by 0.1 eV, and their lifetimes, which would smooth peaks and dips, are left out.", "A reflectance is a flat surface's at normal incidence, and the colour is that of its mirror reflection in daylight. They and ε are means over polarisations. The film is free-standing and has that mean ε, and the sunlight is AM1.5G. The sphere is far smaller than the wavelength, and a value for a range is a mean over photon energy.", "r²SCAN puts the filled d bands of Au too high, so any transitions from them begin too low, in a true metal by some tenths of an eV.", "The lowest plasmon is taken as the first energy at which ε₁ rises through zero with an ε₂ under 2, or under 5 if that zero is sharp. The strongest peak of energy loss can lie far higher. Over 8 eV ε₁ often grazes zero, so the plasmon can be many eV wide, and another zero could have counted. Its energy hasn't been tested against measurement."], "structure": {"cell": {"a": 4.57, "c": 6.512}, "sites": [["Sc", "1a", 0, 0, 0], ["Ti", "1d", 0.5, 0.5, 0.5], ["Au", "4i", 0, 0.5, 0.2595], ["Al", "1b", 0, 0, 0.5], ["Al", "1c", 0.5, 0.5, 0]], "relaxed_in": "r²SCAN", "starting_structure": "a calculated one from the Open Quantum Materials Database"}, "values": {"unscreened_plasma_energy_of_free_electrons_eV": 4.76, "least_unscreened_plasma_energy_over_polarisations_eV": 4.52, "polarisation_of_plasmon_and_onset": "none, as they are those of the mean ε", "lowest_plasmon_eV": 12.71, "interband_onset_eV": null, "reflectance_percent": {"450 nm": 50, "550 nm": 49, "633 nm": 49, "650 nm": 50}, "permittivity_at_633_nm": {"ε1": 1.9, "ε2": 17}, "interband_ε2": {"0.5 eV": 40, "0.75 eV": 35, "1 eV": 33, "1.25 eV": 26, "1.5 eV": 20, "2 eV": 17, "3 eV": 14, "5 eV": 7.7}, "colour_CIELAB": {"L*": 76, "a*": 0, "b*": -1, "C*": 1}, "sunlight_absorbed_by_an_opaque_piece_percent": 44, "daylight_through_a_10_nm_film_percent": 26, "width_of_hyperbolic_range_eV": 0.0, "absorption_of_a_small_sphere_in_water_um2_per_um3": {"400 to 700 nm": 15, "700 to 1350 nm": 6.1}, "mean_interband_ε2_from_800_to_2500_nm": 30}, "ground_state": {"method": "r²SCAN", "program": "dft", "energy_above_hull_meV_per_atom": 41, "magnetic_order": "none"}, "notes_on_the_results": {"notes": ["The free electrons' plasma energy is 4.76 eV (4.9 across c and 4.5 along c). The mean ε₁ first rises through zero at 1.81 eV, but with an ε₂ of 17 that is too damped to count as a plasmon. The lowest zero that is sharp, or has little loss, is the plasmon at 12.71 eV.", "Up to 8 eV, the mean ε₂ of the transitions between bands has local peaks of 40 at 0.6 eV and 9.5 at 5.8 eV. It is already over 1 at 0.3 eV, the lowest energy that is looked at, so no onset is given. A clear window, in which it stays under 1 just above the plasmon, is looked for only where the plasmon lies under 5 eV.", "The absorption of a small sphere of it in water has no strong, clear peak between 0.5 and 5 eV, but rises to 59 μm² per μm³ by 5 eV. The sphere's plasmon needs ε₁ near −3.5 and a small ε₂.", "From 3.05 eV to 3.83 eV, ε₁ is negative for one polarisation and positive for another, and that is the widest of several such stretches. But to count as hyperbolic it has to be larger in size than ε₂ in both, and no such range is 0.05 eV wide. Within that stretch it comes nearest at 3.76 eV, where ε is 0.41 + 12i across c and −0.39 + 9.6i along c."]}, "run_times": {"this_property": ["r²SCAN single point with independent-particle optics (8 atoms, 490 k-points, 245-point k-mesh for the optics, 105 bands, k·p interpolation between the k-points): 55 s on 4 vCPUs (AMD EPYC)."]}}